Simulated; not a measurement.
{"material": "amorphous Ge₀.₅Hf₀.₅O₁.₄₅N₀.₃₆ on GaN", "family": "amorphous insulators on GaN and silicon carbide", "design": {"channel": "GaN", "host": "Hf", "guest": "Ge", "share": 0.5, "nitrogen": 0.2}, "what": "one cell of amorphous Ge₀.₅Hf₀.₅O₁.₄₅N₀.₃₆", "formula": "Hf19Ge19N14O55", "method": "Quenched from the melt with the learned potential PET-MAD, which also gave the vibrations, and relaxed with its cell in r²SCAN (our DFT code). The gap with vibrations is from one snapshot, so its difference from the gap at rest is noisy. A gap is at Γ. It passes over one filled level for every 20 anions, and up to as many empty ones that are spread over fewer than ten atoms. The optical permittivity is from r²SCAN in VASP.", "check_against_measurements": {"summary": "Barriers for holes were compared with 18 photoemission values from three groups, mostly of simple oxides on GaN. A change of insulator within one group's values was 0.63 eV off, against 1.03 eV for predicting no change, but among the metal oxides alone it was hardly better than predicting no change. Barriers for electrons failed the same check (1.6 eV off, no better than no change), and oxynitrides, the interface's own dipole and the other properties are unchecked.", "properties": {"barrier for holes": {"bar": "missed, with an error in a change of 0.63 eV, where 0.5 was allowed and predicting no change gives 1.03", "least_change_taken_as_resolved": "0.65 eV"}}, "failed": {"barrier for electrons": "an error in a change of 1.63 eV, against a bar of 0.50 and 1.60 for predicting no change"}}, "known_limit": "Against 12 measured cases on GaN and SiC, ten of this method's conduction edges were within about 0.8 eV, as often high as low. MgO's was about 3 eV too low, and that of an oxide of Al and Ti 1.5 eV too high. So a change in the barrier for electrons between insulators was no better than predicting none.", "caveats": ["By our own rule, a cell is partly crystallised if its cations' strongest Bragg peak is over half a perfect crystal's. Glassy ones have 0.15 to 0.4 of it, and some lie between.", "The hybrid's gaps of these glasses can miss those of real films by about 2 eV either way. Silica's is 9.9 eV against a measured 8.9 (Afanas'ev and Stesmans, 2000), and MgO's barriers on GaN are 2.3 eV for holes and 0.1 for electrons, against a measured 1.2 and 2.8 (Supardan and colleagues, 2019)."], "quench_ps": 14.1, "partly_crystallised": false, "density_g_cm3": 6.57, "optical_permittivity_zz": 3.815, "gap_ev": {"r2scan": 3.317, "hse06": 4.258, "dielectric_dependent_pbe0": 5.111, "dielectric_dependent_pbe0_with_vibrations": 5.152}, "cations": {"Ge": {"anions_around": 4.211, "median_bond_angstrom": 1.804}, "Hf": {"anions_around": 6.158, "median_bond_angstrom": 2.112}}, "largest_force_left_ev_angstrom": 0.042, "structure_from_learned_potential": {"lattice_angstrom": [[11.4, 0.0, 0.0], [0.0, 11.4, 0.0], [0.0, 0.0, 11.4]], "sites_fractional": [["Ge", 0.5619, 0.8083, 0.6327], ["O", 0.2574, 0.1547, 0.9998], ["O", 0.1911, 0.9269, 0.9517], ["Ge", 0.5798, 0.2821, 0.1964], ["O", 0.2879, 0.7834, 0.2545], ["O", 0.9932, 0.2151, 0.1852], ["O", 0.2628, 0.4933, 0.6216], ["Hf", 0.7012, 0.7099, 0.3377], ["O", 0.2267, 0.6709, 0.4767], ["O", 0.8569, 0.6881, 0.7084], ["O", 0.6297, 0.9499, 0.9766], ["O", 0.7943, 0.8659, 0.3066], ["O", 0.9213, 0.4623, 0.567], ["N", 0.0321, 0.8516, 0.7853], ["Hf", 0.3094, 0.2379, 0.297], ["Ge", 0.2228, 0.3054, 0.0327], ["Hf", 0.078, 0.9072, 0.6189], ["O", 0.3301, 0.1695, 0.4807], ["Ge", 0.0519, 0.1934, 0.535], ["Hf", 0.3045, 0.9128, 0.8149], ["O", 0.9088, 0.1586, 0.575], ["Ge", 0.4385, 0.3777, 0.8537], ["Hf", 0.3292, 0.3403, 0.5585], ["Hf", 0.5879, 0.5462, 0.5686], ["O", 0.2162, 0.0815, 0.2426], ["O", 0.5395, 0.7388, 0.2966], ["O", 0.7446, 0.3415, 0.5271], ["Hf", 0.731, 0.9272, 0.1244], ["N", 0.595, 0.7621, 0.7885], ["O", 0.68, 0.5375, 0.4116], ["O", 0.0677, 0.0156, 0.1052], ["N", 0.5968, 0.1472, 0.5922], ["Ge", 0.9372, 0.8679, 0.3706], ["Ge", 0.1908, 0.7751, 0.3699], ["O", 0.9669, 0.0161, 0.3429], ["Hf", 0.992, 0.9184, 0.9488], ["O", 0.0842, 0.4974, 0.3831], ["N", 0.7862, 0.5524, 0.9981], ["N", 0.0441, 0.7625, 0.3102], ["Hf", 0.0892, 0.4956, 0.5522], ["Ge", 0.8216, 0.415, 0.675], ["O", 0.8767, 0.3822, 0.3002], ["Ge", 0.7527, 0.3987, 0.3778], ["Ge", 0.4882, 0.6612, 0.8536], ["Hf", 0.4969, 0.0775, 0.0453], ["Hf", 0.3175, 0.9974, 0.5369], ["O", 0.4394, 0.0013, 0.8846], ["Ge", 0.5963, 0.2743, 0.5006], ["N", 0.5028, 0.3954, 0.5384], ["O", 0.0132, 0.6223, 0.9062], ["Hf", 0.6864, 0.2521, 0.91], ["Hf", 0.4388, 0.8721, 0.2593], ["Ge", 0.8123, 0.7044, 0.0274], ["O", 0.0207, 0.5219, 0.1435], ["Hf", 0.2852, 0.6735, 0.643], ["O", 0.8414, 0.3049, 0.9827], ["O", 0.3194, 0.3943, 0.9494], ["O", 0.1756, 0.9113, 0.4448], ["O", 0.6992, 0.5073, 0.6895], ["O", 0.9483, 0.7501, 0.095], ["N", 0.2465, 0.8514, 0.6504], ["O", 0.8448, 0.6239, 0.2834], ["N", 0.7473, 0.9285, 0.7013], ["O", 0.4637, 0.6812, 0.599], ["N", 0.6422, 0.2854, 0.3421], ["O", 0.9812, 0.0739, 0.8797], ["N", 0.4435, 0.2078, 0.1816], ["O", 0.1275, 0.319, 0.5854], ["O", 0.0734, 0.3243, 0.9772], ["Hf", 0.0493, 0.3845, 0.2608], ["N", 0.6772, 0.751, 0.5317], ["O", 0.771, 0.2795, 0.7456], ["Hf", 0.9534, 0.1762, 0.0174], ["O", 0.0859, 0.2159, 0.382], ["O", 0.5766, 0.9803, 0.1867], ["O", 0.3659, 0.9676, 0.1106], ["O", 0.5944, 0.4072, 0.9117], ["O", 0.3513, 0.7333, 0.8246], ["O", 0.3183, 0.0656, 0.7111], ["O", 0.0984, 0.6384, 0.6716], ["O", 0.7066, 0.7489, 0.1352], ["O", 0.9228, 0.4398, 0.791], ["O", 0.6502, 0.1931, 0.0789], ["O", 0.4974, 0.219, 0.9074], ["O", 0.4058, 0.2895, 0.7284], ["Ge", 0.635, 0.5126, 0.0248], ["Ge", 0.6949, 0.8772, 0.8479], ["O", 0.3115, 0.3791, 0.3936], ["N", 0.2086, 0.3358, 0.1829], ["O", 0.4741, 0.9342, 0.6444], ["N", 0.9317, 0.8486, 0.5267], ["Ge", 0.062, 0.1005, 0.2631], ["O", 0.1273, 0.0716, 0.5905], ["Ge", 0.8078, 0.8036, 0.6152], ["Ge", 0.9963, 0.6974, 0.7742], ["Hf", 0.9503, 0.4656, 0.9537], ["Ge", 0.2237, 0.0232, 0.0787], ["N", 0.8199, 0.8336, 0.9373], ["O", 0.5297, 0.6239, 0.9981], ["O", 0.6636, 0.105, 0.8174], ["O", 0.8538, 0.038, 0.0707], ["Ge", 0.9772, 0.6539, 0.2163], ["O", 0.6096, 0.4331, 0.1534], ["O", 0.4199, 0.9435, 0.4084], ["Hf", 0.4818, 0.1201, 0.7479], ["Hf", 0.7582, 0.1154, 0.6618], ["O", 0.4514, 0.5245, 0.7837]]}, "structure_after_r2scan": {"lattice_angstrom": [[11.615, -0.043, 0.222], [-0.043, 11.211, 0.097], [0.222, 0.097, 11.355]], "sites_fractional": [["Ge", 0.5611, 0.8102, 0.6301], ["O", 0.2565, 0.1544, 0.9993], ["O", 0.1893, 0.921, 0.9561], ["Ge", 0.5766, 0.278, 0.1964], ["O", 0.2933, 0.7703, 0.2618], ["O", 0.995, 0.2169, 0.1863], ["O", 0.2654, 0.4921, 0.623], ["Hf", 0.7036, 0.7109, 0.3378], ["O", 0.2118, 0.6653, 0.4853], ["O", 0.8526, 0.6864, 0.7127], ["O", 0.6266, 0.9512, 0.9763], ["O", 0.7972, 0.8713, 0.3066], ["O", 0.9294, 0.462, 0.5637], ["N", 0.0262, 0.8523, 0.7847], ["Hf", 0.305, 0.2429, 0.2952], ["Ge", 0.2204, 0.3076, 0.0289], ["Hf", 0.077, 0.9053, 0.6169], ["O", 0.3284, 0.17, 0.4795], ["Ge", 0.0563, 0.1955, 0.5348], ["Hf", 0.3034, 0.9116, 0.817], ["O", 0.9156, 0.1576, 0.5769], ["Ge", 0.4435, 0.3725, 0.8524], ["Hf", 0.3328, 0.34, 0.5566], ["Hf", 0.5847, 0.5455, 0.5689], ["O", 0.215, 0.0812, 0.2418], ["O", 0.5422, 0.7372, 0.3089], ["O", 0.747, 0.3335, 0.5203], ["Hf", 0.7266, 0.9287, 0.1224], ["N", 0.5925, 0.7661, 0.7865], ["O", 0.6805, 0.5354, 0.4097], ["O", 0.0673, 0.0141, 0.1112], ["N", 0.5983, 0.1436, 0.5916], ["Ge", 0.9363, 0.868, 0.369], ["Ge", 0.1874, 0.7703, 0.3713], ["O", 0.9724, 0.0195, 0.355], ["Hf", 0.9932, 0.914, 0.9515], ["O", 0.0865, 0.4995, 0.3777], ["N", 0.7828, 0.5507, 0.0052], ["N", 0.0488, 0.7699, 0.3022], ["Hf", 0.0968, 0.5005, 0.5484], ["Ge", 0.8263, 0.422, 0.6734], ["O", 0.8763, 0.3861, 0.291], ["Ge", 0.7529, 0.3962, 0.3719], ["Ge", 0.488, 0.6603, 0.8522], ["Hf", 0.4925, 0.0729, 0.0448], ["Hf", 0.3168, 0.9959, 0.5385], ["O", 0.4373, 0.9973, 0.8852], ["Ge", 0.598, 0.2712, 0.4966], ["N", 0.5052, 0.3937, 0.5344], ["O", 0.9992, 0.6303, 0.9137], ["Hf", 0.6887, 0.2523, 0.9085], ["Hf", 0.4393, 0.8645, 0.2627], ["Ge", 0.812, 0.7046, 0.0289], ["O", 0.0206, 0.5279, 0.1376], ["Hf", 0.2853, 0.6721, 0.6492], ["O", 0.8409, 0.3015, 0.981], ["O", 0.3207, 0.3962, 0.9435], ["O", 0.1791, 0.9074, 0.4473], ["O", 0.7009, 0.5077, 0.6792], ["O", 0.9422, 0.7601, 0.095], ["N", 0.2438, 0.8505, 0.6553], ["O", 0.852, 0.6309, 0.2901], ["N", 0.7499, 0.9318, 0.6989], ["O", 0.4613, 0.6845, 0.5983], ["N", 0.6447, 0.2809, 0.3369], ["O", 0.9899, 0.0742, 0.8858], ["N", 0.4407, 0.2057, 0.1828], ["O", 0.1307, 0.3211, 0.5841], ["O", 0.0736, 0.328, 0.9763], ["Hf", 0.0489, 0.3892, 0.2573], ["N", 0.679, 0.7516, 0.5325], ["O", 0.7754, 0.2833, 0.743], ["Hf", 0.9543, 0.1765, 0.0206], ["O", 0.0907, 0.2201, 0.3799], ["O", 0.5708, 0.9761, 0.1855], ["O", 0.3618, 0.9624, 0.1126], ["O", 0.5977, 0.4081, 0.9117], ["O", 0.3515, 0.7286, 0.8255], ["O", 0.3202, 0.0659, 0.7124], ["O", 0.0978, 0.6314, 0.6824], ["O", 0.7064, 0.7468, 0.1416], ["O", 0.9178, 0.4512, 0.7921], ["O", 0.6465, 0.1895, 0.0771], ["O", 0.4995, 0.2188, 0.9051], ["O", 0.4097, 0.2871, 0.7263], ["Ge", 0.6316, 0.5139, 0.0251], ["Ge", 0.694, 0.8794, 0.8468], ["O", 0.3159, 0.3843, 0.3924], ["N", 0.2074, 0.3398, 0.1797], ["O", 0.4719, 0.935, 0.6439], ["N", 0.9346, 0.8405, 0.5258], ["Ge", 0.0634, 0.1017, 0.263], ["O", 0.1294, 0.0718, 0.5919], ["Ge", 0.8069, 0.8019, 0.6151], ["Ge", 0.9891, 0.6957, 0.7743], ["Hf", 0.945, 0.4649, 0.9557], ["Ge", 0.2223, 0.0201, 0.0816], ["N", 0.8141, 0.8393, 0.9402], ["O", 0.528, 0.6255, 0.9973], ["O", 0.6643, 0.1066, 0.8142], ["O", 0.8526, 0.0397, 0.0765], ["Ge", 0.9803, 0.6601, 0.2131], ["O", 0.5998, 0.4329, 0.1542], ["O", 0.4183, 0.9413, 0.4087], ["Hf", 0.483, 0.1166, 0.745], ["Hf", 0.7586, 0.121, 0.6557], ["O", 0.4616, 0.522, 0.7789]]}, "run_times": ["r²SCAN and HSE06 on the channel's crystal in our DFT code (4 atoms): 11 s on 16 vCPUs (Intel Xeon).", "melt, quench and vibrations of the glass with PET-MAD, 6 runs (107 atoms): 1,203 to 3,453 s each on 4 vCPUs (AMD EPYC, Intel Xeon).", "r²SCAN relaxation of the glass in our DFT code, 6 runs (107 atoms): 319 to 1,498 s each on 16 vCPUs (Intel Xeon).", "levels of the glass in our DFT code, once with HSE06 and twice with dielectric-dependent PBE0, 6 runs (107 atoms): 570 to 1,308 s each on 16 vCPUs (Intel Xeon).", "melt and quench of the insulator on the channel with PET-MAD, 10 runs (289 atoms): 1,263 to 2,540 s each on 16 vCPUs (AMD EPYC).", "r²SCAN relaxation of the stack in our DFT code, 10 runs (379 atoms): 479 to 1,422 s each on 16 vCPUs (Intel Xeon)."]}